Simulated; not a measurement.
{"formula": "ZrRhIrCu", "space_group": "Pmmm", "property": "Bader charges", "method": {"name": "r²SCAN, with Bader's analysis of the density", "program": "our DFT code", "known_error": "In our tests on over 100 crystals, our DFT code's and VASP's mean charges of an element differed by 0.01 e in the median, and by about 0.3 e at most, in perchlorates, where our DFT code's match a calculation with all the electrons."}, "notes": ["A Bader charge is not an oxidation state: in a salt it's usually smaller, and in an alloy it also counts how the atoms share the space.", "Our own script averages the atoms' charges, and gives any maximum of the density on a bond between two like atoms of a non-metal or metalloid to those atoms.", "Electrons between the atoms, as in an electride, count as an atom's unless the density has a maximum there.", "The values leave out spin–orbit coupling."], "values": {"mean_charges_e": {"Zr": 1.76, "Rh": -0.67, "Ir": -1.05, "Cu": -0.03}, "mean_basin_volumes_Å3": {"Zr": 11.7, "Rh": 16.8, "Ir": 19.3, "Cu": 11.9}}, "structure": {"cell": {"a": 3.708, "b": 3.992, "c": 4.026}, "sites": [["Zr", "1a", 0, 0, 0], ["Rh", "1f", 0.5, 0.5, 0], ["Ir", "1d", 0.5, 0, 0.5], ["Cu", "1g", 0, 0.5, 0.5]], "relaxed_in": "r²SCAN", "starting_structure": "a calculated one from the Alexandria database"}, "ground_state": {"method": "r²SCAN", "program": "our DFT code", "energy_above_hull_meV_per_atom": 27, "magnetic_order": "none"}, "run_times": {"this_property": ["Our DFT code, r²SCAN single point with Bader charges (4 atoms, 3,432 k-points): 39 s on 4 vCPUs (Intel Xeon)."]}}